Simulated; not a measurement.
{"formula": "Rb5Li6B11O22", "space_group": "C2", "property": "an insulator's gap by GW with its levels iterated, and r²SCAN's screening held", "method": {"name": "evGW₀, starting from the crystal as relaxed in r²SCAN", "program": "VASP 6.6.1; our DFT code", "as_run": ["evGW₀, by VASP on top of our DFT code's G₀W₀, on the structure that r²SCAN relaxed in our DFT code, without spin–orbit coupling or phonons. The levels in G are iterated, while the orbitals and the screening stay r²SCAN's."], "by_quantity": ["band gap, least direct gap: evGW₀"], "in_general": "The quasiparticle levels are put back into the Green's function until they reproduce themselves, while the orbitals and the screening stay r²SCAN's. That suits s and p semiconductors, and fails where r²SCAN's bands are poor. Spin–orbit coupling and phonons are left out. On nine simple solids it missed measured gaps, with phonons' effect removed, by 0.1 eV on average and 0.4 at worst. Our DFT code calculates the first step and VASP the further cycles. Our own scripts extrapolate the first step in plane waves and k-points, add the cycles' change, and interpolate onto denser bands."}, "notes": ["evGW₀, by VASP on top of our DFT code's G₀W₀, on the structure that r²SCAN relaxed in our DFT code, without spin–orbit coupling or phonons. The levels in G are iterated, while the orbitals and the screening stay r²SCAN's."], "values": {"band_gap_by_evGW₀_in_eV": 8.1, "least_direct_gap_by_evGW₀_in_eV": 8.29}, "structure": {"cell": {"a": 11.636, "b": 7.111, "c": 13.756, "beta": 106.98}, "sites": [["Rb", "2a", 0, 0, 0], ["Rb", "4c", 0.1795, 0.145, 0.7873], ["Rb", "4c", 0.2019, 0.3383, 0.4112], ["Li", "4c", 0.0805, 0.5249, 0.5946], ["Li", "4c", 0.2084, 0.3115, 0.046], ["Li", "4c", 0.2254, 0.6758, 0.7678], ["B", "2b", 0, 0.1488, 0.5], ["B", "4c", 0.0053, 0.8547, 0.4093], ["B", "4c", 0.0127, 0.7161, 0.7654], ["B", "4c", 0.0485, 0.4173, 0.164], ["B", "4c", 0.1457, 0.5602, 0.9257], ["B", "4c", 0.1572, 0.9091, 0.3162], ["O", "2b", 0, 0.3376, 0.5], ["O", "2b", 0, 0.7477, 0.5], ["O", "4c", 0.0462, 0.0453, 0.5892], ["O", "4c", 0.0517, 0.5333, 0.2454], ["O", "4c", 0.0629, 0.4119, 0.9144], ["O", "4c", 0.0633, 0.75, 0.6813], ["O", "4c", 0.07, 0.8637, 0.2253], ["O", "4c", 0.1181, 0.7105, 0.8587], ["O", "4c", 0.1305, 0.8771, 0.4067], ["O", "4c", 0.1408, 0.3125, 0.1587], ["O", "4c", 0.2362, 0.4805, 0.6831], ["O", "4c", 0.2504, 0.0558, 0.0012]], "relaxed_in": "r²SCAN", "starting_structure": "a measured one from the Crystallography Open Database"}, "notes_on_the_results": {"notes": ["Band gap by evGW₀: 8.10 eV, indirect, from a point near k = (0, 0.67, 0) to Γ. The least direct gap is 8.29 eV, at Γ. Here k is in the reciprocal axes of the conventional cell.", "Between the two edge states r²SCAN gives a gap of 4.99 eV, one step of GW from it gives 7.75 and evGW₀ gives 8.10.", "One step keeps only the share Z of the correction, 0.81 at the top and 0.89 at the bottom, and iterating the levels restores part of the rest.", "Convergence: the first step is our DFT code's, extrapolated in its k-mesh and basis, with a remainder that is fitted to higher cutoffs in small cells. What the cycles add to it is VASP's, on 4 k-points with the screening cut off at 100 eV. The numerical error is about ±0.13 eV, its largest part from the first step's extrapolations."], "on_the_method": {"caveats": ["The numerical error is about ±0.13 eV, its largest part from the first step's extrapolations."], "uncertainty_of_the_calculation": {"band gap": "0.13 eV"}}}, "run_times": {"this_calculation": ["Our DFT code, G₀W₀@r²SCAN quasiparticle energies with their ground state, 2 runs (44 atoms): 22 s (4 k-points, 1,350 bands, 100 eV screening cutoff) and 71 s (2 k-points, 2,733 bands, 165 eV screening cutoff) on 16 vCPUs (Intel Xeon).", "Our DFT code, G₀W₀@r²SCAN quasiparticle energies with their ground state, 2 runs (44 atoms): 84 s (15 k-points, 1,350 bands, 100 eV screening cutoff) and 2.1 min (2 k-points, 5,295 bands, 260 eV screening cutoff) on 60 vCPUs (AMD EPYC).", "Our DFT code, G₀W₀@r²SCAN quasiparticle energies with their ground state, 2 runs (44 atoms, 2 k-points): 40 s (1,350 bands, 100 eV screening cutoff) and 93 s (1,444 bands, 105 eV screening cutoff) on 4 vCPUs (Intel Xeon).", "Our DFT code, r²SCAN single point with band energies (44 atoms, 24 k-points, bands at 3 k-points): 9 s on 16 vCPUs (AMD EPYC)."]}}